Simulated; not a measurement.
{"subject": "A step of wet etching: the Hf–O bond of HfF₃–OSi(OH)₃, attacked in water by H₃PO₄, with 3 further water molecules", "context": "The cluster is a free molecule that stands for one site of a silicate of Hf, with no lattice to hold it. A metal starts with at most four neighbours here, fewer than it has in many solids, and so may react far more easily than its film. Its levels include its uptake of water, which is taken to be fast, so they aren't like for like with a nonmetal's. It can take up only the case's own few waters, which it shares with any second metal, so it may still have too few. The etchant is met in hot phosphoric acid. Clusters and etchants are crossed systematically, so this needn't be a workable etch, and one step's rate isn't a film's etch rate.", "cluster_smiles": "O[Si](O)(O)[O:2][Hf:1]([F])([F])[F]", "etchant_smiles": "[OH:3]P(O)(O)=O", "numbered_atoms": "1 is the centre, 2 leaves it, and 3 or an atom like it attacks. Protons on N, O, S and halogens are free to move, so the names are of the starting forms.", "total_charge": 0, "method": {"search": "A learned potential (OrbMol-v2), with a correction for the solvent that we fitted to DFT, searched at random for the complexes, intermediates and saddles, with protons passing directly or by way of the other molecules. It kept only paths on which the named etchant breaks the named bond, though a water may bind the centre too, and which leave the cluster's other bonds whole. So an attack by another of the molecules, on another bond or on a capping group may be faster. It also left out structures with a further bridge to a metal, which can be much lower. Most of that search ran on a quicker network that we taught to copy the potential, which then refined the lowest. A second search tried more of the waters on each metal, and other ways of sharing them and their protons, at the minima and saddles of the likelier paths, and a third did so again at those that then seemed to decide the barrier. DFT converged those that seemed clearly lower, and ωB97M-V chose among them. B3LYP-D4 binds each of a metal's ligands about 10 kJ/mol more weakly than ωB97M-V. That, and its liking for H₃O⁺, were then allowed for in choosing those forms, the paths and the side wells. All structures are closed shells, so no path by way of radicals, or of the solid's own electrons and holes, was searched.", "structures_and_vibrations": "B3LYP-D4 in PySCF, in a C-PCM continuum of water with SMD's radii (but at least 2 Å for metals), then converged the lowest candidates, followed each saddle downhill to both its ends by relaxations in short steps, and gave the vibrations, by differences of its forces. Its basis is def2-SVP on H to F, and def2-TZVP on heavier atoms without the main groups' f functions, with diffuse functions on N, chalcogens and halogens. Every structure, vibration and energy here is from DFT or beyond. ", "energies": "Final energies are single points by PySCF, in the def2-TZVPD basis with density fitting, in SMD's continuum of water at 25 °C, with SMD18's radii for Br and I and at least 2 Å for each metal. Elements past Kr have def2's scalar-relativistic core potentials, and there is no other relativity, no spin–orbit coupling and no counterpoise correction. The second continuum is C-PCM, with 1.2 times the van der Waals radii (1.32 Å for H, and at least 2.4 Å for metals) and no surface tensions. The values in a vacuum are on the same structures. There most ions with two or more negative charges don't bind their last electrons, which only the basis holds in. CCSD(T) is a composite estimate of its basis limit in a vacuum, with ωB97M-V's solvation energy added: Hartree–Fock in quadruple zeta, MP2's correlation extrapolated from triple and quadruple zeta (both by PySCF), and Psi4's DLPNO-CCSD(T) less its local MP2 in triple zeta, with its normal cut-offs, but for a tight one on pairs and looser ones on triples. The bases are jun-cc-pV(n+d)Z for H, B to F and Al to Cl, cc-pwCVnZ for the d block, and aug-cc-pwCVnZ less its highest diffuse shell for the heavier p block, with core potentials from Cu on. The d block's outer cores and the heavier p block's d shells are correlated, and other cores are frozen. On 14 small reactions of ours, the local approximation was 0.014 eV (0.6% of their mean size) from canonical CCSD(T) on average, and at most 0.04 eV (3%), and bound every complex a little too weakly.", "charges_and_bond_orders": "Charges, Wiberg's bond orders (both in intrinsic atomic orbitals) and frontier levels are ωB97M-V's in SMD. Atoms are numbered by their lines in that point's own structure, and angles are in degrees.", "free_energies": "A free energy adds to each method's energy the zero-point and thermal terms of a rigid rotor and harmonic oscillator, with Grimme's free-rotor entropy for soft modes, at 1 mol/L. Each state is the lowest arrangement that was found for it, with no symmetry number or entropy of conformers, so values are for one bond. Changes of conformer and of hydrogen bonds, the moves of protons away from an intermediate's centre or within the reactants' and products' complexes, and a metal's uptake of water are all taken to be fast.", "barriers_and_rates": "The barrier is the largest rise in free energy along the path, from the separate reactants, their complex, or any intermediate that is reached before that rise's top. B3LYP-D4, with estimated thermal terms, judges which minima off the path are so reached. But where such a minimum seemed deep enough to raise the barrier, and its way in lay within about 30 kJ/mol of that top, ωB97M-V at 25 °C settles it for all methods. Every method's barrier is along the path that is lowest by ωB97M-V, which needn't be its own lowest. Rates are Eyring's, with no tunnelling or recrossing. The continuum is that of pure water at 25 °C at every temperature, which is a rough stand-in for a hot or concentrated bath, and its own entropy is counted in the energy. Bringing molecules together costs a gas's entropy here, so a barrier from the separate reactants probably grows too fast with temperature, by roughly 15 kJ/mol in 100 K, and these rates give no reliable activation energy."}, "known_errors": "These calculations missed their check against measurements, in every method. On 31 measured rates of molecules in water, ωB97M-V's barriers are 13 kJ/mol (17%) off on average, which is over a hundredfold in rate. It orders 49 of 53 clearly different pairs of molecules' rates rightly, but its differences are about as far off as the measured ones are large. Against 19 etch rates of Si, Ge and their compounds, each taken as one site's barrier, it's 27 kJ/mol (30%) off, and orders only 16 of 21 clear pairs rightly, so it doesn't predict selectivities. Its 22 activation energies are 30 kJ/mol (51%) too low on average. No molecule tested an oxidation, fluoride's attack on Si, or any bond of Si or Ge but Si–O, and nothing tested HfO₂, ZrO₂, a low-k film or any III–V compound but AlN. For metals, ωB97M-V's barriers are 15 kJ/mol (29%) too low on average for eight exchanges on dissolved Al and Ga. Against nine etch rates of metals' oxides they are 44 (54%) too low, and order only 8 of 14 clear pairs rightly. In our own tests, three new searches in place of the one, with an earlier and less thorough way of following them up, moved 102 barriers by 4 kJ/mol (6%) on average, 13 of them by over 10, and by at most 26. Converging and vibrating the structures again in a triple-zeta basis on every atom moved 21 smaller cases' barriers by 1.2 kJ/mol (1.4%) on average, and by at most 4. The forces leave out the grid's response. Adding it, on a finer grid, moved 34 structures' free energies by 0.3 kJ/mol on average (0.4% of a typical barrier), and by at most 3.", "separate_reactants": {"about": "The zero of every level is the cluster alone at 1 mol/L, and the etchant together with its waters at 1 mol/L, each in the continuum. Its metal has taken up no more water there, so the other levels include any that it then binds.", "cluster": {"centre": "Hf6", "centre's_charge": 2.11, "centre's_neighbours": [{"atoms": "Hf6–O5", "group": "O(Si), which leaves", "length_ang": 1.948, "bond_order": 0.89, "charge": -0.94, "hydrogen_bonds_accepted": 0}, {"atoms": "Hf6–F7", "group": "F", "length_ang": 1.946, "bond_order": 0.76, "charge": -0.55, "hydrogen_bonds_accepted": 0, "angle_from_the_leaving_atom": 109}, {"atoms": "Hf6–F8", "group": "F", "length_ang": 1.944, "bond_order": 0.76, "charge": -0.55, "hydrogen_bonds_accepted": 0, "angle_from_the_leaving_atom": 108}, {"atoms": "Hf6–F9", "group": "F", "length_ang": 1.947, "bond_order": 0.75, "charge": -0.55, "hydrogen_bonds_accepted": 0, "angle_from_the_leaving_atom": 109}], "highest_filled_eV": -11.519, "lowest_empty_eV": 0.431}, "etchant_with_its_waters": {"molecules": "H₃PO₄ + 3 H₂O", "highest_filled_eV": -11.023, "imaginary_modes_counted_as_real_per_cm": ["14i"]}}, "mechanism": "binding first: the metal takes a new group, beside its waters or in place of one, and the bond breaks afterwards", "lowest_path_found": [{"point": "the reactants' complex", "molecules": "HfSiH₇O₆F₃ + H₃PO₄ + H₂O", "free_energy_at_25_C_kJ_per_mol": {"ωB97M-V": -83.4, "PBE0-D3(BJ)": -72.4, "r²SCAN-D4": -84.4, "LC-ωPBE-D3(BJ)": -78.1, "ωB97M-V in C-PCM": -129.3}, "energy_without_thermal_terms_by_ωB97M-V_kJ_per_mol": -158.7, "centre": "Hf6", "centre's_charge": 1.86, "centre's_neighbours": [{"atoms": "Hf6–O5", "group": "O(Si), which leaves", "length_ang": 2.021, "bond_order": 0.72, "charge": -0.97, "hydrogen_bonds_accepted": 0}, {"atoms": "Hf6–F7", "group": "F", "length_ang": 1.998, "bond_order": 0.66, "charge": -0.59, "hydrogen_bonds_accepted": 0, "angle_from_the_leaving_atom": 160}, {"atoms": "Hf6–F8", "group": "F", "length_ang": 1.978, "bond_order": 0.71, "charge": -0.57, "hydrogen_bonds_accepted": 0, "angle_from_the_leaving_atom": 99}, {"atoms": "Hf6–F9", "group": "F", "length_ang": 2.027, "bond_order": 0.59, "charge": -0.55, "hydrogen_bonds_accepted": 1, "angle_from_the_leaving_atom": 95}, {"atoms": "Hf6–O15", "group": "OH₂", "length_ang": 2.26, "bond_order": 0.36, "charge": -0.71, "hydrogen_bonds_accepted": 0, "angle_from_the_leaving_atom": 84}, {"atoms": "Hf6–O16", "group": "OH₂", "length_ang": 2.21, "bond_order": 0.41, "charge": -0.7, "hydrogen_bonds_accepted": 0, "angle_from_the_leaving_atom": 84}]}, {"point": "saddle 1", "what": "Between the two ends of its descents, Hf6–O12 forms.", "unstable_mode_per_cm": "40i", "that_mode_mostly_changes": ["Hf6–O12"], "free_energy_at_25_C_kJ_per_mol": {"ωB97M-V": -54.1, "PBE0-D3(BJ)": -36.6, "r²SCAN-D4": -51.0, "LC-ωPBE-D3(BJ)": -46.0, "ωB97M-V in C-PCM": -89.1}, "energy_without_thermal_terms_by_ωB97M-V_kJ_per_mol": -122.7, "centre": "Hf6", "centre's_charge": 1.88, "centre's_neighbours": [{"atoms": "Hf6–O5", "group": "O(Si), which leaves", "length_ang": 2.033, "bond_order": 0.7, "charge": -0.98, "hydrogen_bonds_accepted": 0}, {"atoms": "Hf6–F7", "group": "F", "length_ang": 1.991, "bond_order": 0.67, "charge": -0.59, "hydrogen_bonds_accepted": 0, "angle_from_the_leaving_atom": 154}, {"atoms": "Hf6–F8", "group": "F", "length_ang": 1.984, "bond_order": 0.68, "charge": -0.58, "hydrogen_bonds_accepted": 0, "angle_from_the_leaving_atom": 98}, {"atoms": "Hf6–F9", "group": "F", "length_ang": 2.045, "bond_order": 0.55, "charge": -0.57, "hydrogen_bonds_accepted": 1, "angle_from_the_leaving_atom": 89}, {"atoms": "Hf6–O12", "group": "OH(P)", "length_ang": 3.357, "bond_order": 0.04, "charge": -0.86, "hydrogen_bonds_accepted": 0, "angle_from_the_leaving_atom": 72}, {"atoms": "Hf6–O15", "group": "OH₂", "length_ang": 2.239, "bond_order": 0.4, "charge": -0.69, "hydrogen_bonds_accepted": 0, "angle_from_the_leaving_atom": 82}, {"atoms": "Hf6–O16", "group": "OH₂", "length_ang": 2.236, "bond_order": 0.4, "charge": -0.67, "hydrogen_bonds_accepted": 0, "angle_from_the_leaving_atom": 101}]}, {"point": "intermediate 1", "what": "an intermediate with the bond whole, and a new group other than water on the metal", "molecules": "HfSiH₈PO₉F₃ + 2 H₂O", "free_energy_at_25_C_kJ_per_mol": {"ωB97M-V": -59.5, "PBE0-D3(BJ)": -50.5, "r²SCAN-D4": -63.4, "LC-ωPBE-D3(BJ)": -56.0, "ωB97M-V in C-PCM": -92.7}, "energy_without_thermal_terms_by_ωB97M-V_kJ_per_mol": -132.6, "centre": "Hf6", "centre's_charge": 1.87, "centre's_neighbours": [{"atoms": "Hf6–O5", "group": "O(Si), which leaves", "length_ang": 2.02, "bond_order": 0.72, "charge": -0.97, "hydrogen_bonds_accepted": 0}, {"atoms": "Hf6–F7", "group": "F", "length_ang": 1.973, "bond_order": 0.71, "charge": -0.56, "hydrogen_bonds_accepted": 0, "angle_from_the_leaving_atom": 97}, {"atoms": "Hf6–F8", "group": "F", "length_ang": 1.964, "bond_order": 0.74, "charge": -0.55, "hydrogen_bonds_accepted": 0, "angle_from_the_leaving_atom": 96}, {"atoms": "Hf6–F9", "group": "F", "length_ang": 2.02, "bond_order": 0.61, "charge": -0.59, "hydrogen_bonds_accepted": 1, "angle_from_the_leaving_atom": 164}, {"atoms": "Hf6–O12", "group": "OH(P)", "length_ang": 2.37, "bond_order": 0.28, "charge": -0.83, "hydrogen_bonds_accepted": 0, "angle_from_the_leaving_atom": 88}, {"atoms": "Hf6–O15", "group": "OH₂", "length_ang": 2.244, "bond_order": 0.37, "charge": -0.71, "hydrogen_bonds_accepted": 0, "angle_from_the_leaving_atom": 84}]}, {"point": "saddle 2", "what": "Between the two ends of its descents, H22 moves from O12 to O17.", "unstable_mode_per_cm": "598i", "that_mode_mostly_changes": ["O17–H22", "O12–H22"], "free_energy_at_25_C_kJ_per_mol": {"ωB97M-V": -54.1, "PBE0-D3(BJ)": -46.7, "r²SCAN-D4": -59.9, "LC-ωPBE-D3(BJ)": -52.0, "ωB97M-V in C-PCM": -83.3}, "energy_without_thermal_terms_by_ωB97M-V_kJ_per_mol": -122.3, "centre": "Hf6", "centre's_charge": 1.86, "centre's_neighbours": [{"atoms": "Hf6–O5", "group": "O(Si), which leaves", "length_ang": 2.026, "bond_order": 0.7, "charge": -0.97, "hydrogen_bonds_accepted": 0}, {"atoms": "Hf6–F7", "group": "F", "length_ang": 2.003, "bond_order": 0.65, "charge": -0.56, "hydrogen_bonds_accepted": 1, "angle_from_the_leaving_atom": 98}, {"atoms": "Hf6–F8", "group": "F", "length_ang": 1.972, "bond_order": 0.72, "charge": -0.56, "hydrogen_bonds_accepted": 0, "angle_from_the_leaving_atom": 96}, {"atoms": "Hf6–F9", "group": "F", "length_ang": 2.002, "bond_order": 0.65, "charge": -0.6, "hydrogen_bonds_accepted": 0, "angle_from_the_leaving_atom": 165}, {"atoms": "Hf6–O12", "group": "OH(P)", "length_ang": 2.304, "bond_order": 0.33, "charge": -0.89, "hydrogen_bonds_accepted": 0, "angle_from_the_leaving_atom": 87}, {"atoms": "Hf6–O15", "group": "OH₂", "length_ang": 2.224, "bond_order": 0.4, "charge": -0.7, "hydrogen_bonds_accepted": 0, "angle_from_the_leaving_atom": 86}], "other_changing_bonds": [{"atoms": "O12–H22", "length_ang": 1.206, "bond_order": 0.41}, {"atoms": "O17–H22", "length_ang": 1.216, "bond_order": 0.41}], "other_imaginary_modes_counted_as_real_per_cm": ["23i"]}, {"point": "intermediate 2", "what": "an intermediate with the bond whole, and a new group other than water on the metal", "molecules": "HfSiH₈PO₉F₃ + 2 H₂O", "free_energy_at_25_C_kJ_per_mol": {"ωB97M-V": -101.7, "PBE0-D3(BJ)": -92.9, "r²SCAN-D4": -103.2, "LC-ωPBE-D3(BJ)": -98.5, "ωB97M-V in C-PCM": -149.3}, "energy_without_thermal_terms_by_ωB97M-V_kJ_per_mol": -174.9, "centre": "Hf6", "centre's_charge": 1.84, "centre's_neighbours": [{"atoms": "Hf6–O5", "group": "O(Si), which leaves", "length_ang": 2.047, "bond_order": 0.68, "charge": -0.98, "hydrogen_bonds_accepted": 0}, {"atoms": "Hf6–F7", "group": "F", "length_ang": 1.985, "bond_order": 0.68, "charge": -0.58, "hydrogen_bonds_accepted": 0, "angle_from_the_leaving_atom": 97}, {"atoms": "Hf6–F8", "group": "F", "length_ang": 1.982, "bond_order": 0.7, "charge": -0.57, "hydrogen_bonds_accepted": 0, "angle_from_the_leaving_atom": 96}, {"atoms": "Hf6–F9", "group": "F", "length_ang": 2.039, "bond_order": 0.58, "charge": -0.58, "hydrogen_bonds_accepted": 1, "angle_from_the_leaving_atom": 166}, {"atoms": "Hf6–O14", "group": "O(P)", "length_ang": 2.126, "bond_order": 0.48, "charge": -0.95, "hydrogen_bonds_accepted": 0, "angle_from_the_leaving_atom": 85}, {"atoms": "Hf6–O15", "group": "OH₂", "length_ang": 2.257, "bond_order": 0.36, "charge": -0.71, "hydrogen_bonds_accepted": 0, "angle_from_the_leaving_atom": 87}]}, {"point": "saddle 3", "what": "Between the two ends of its descents, H27 moves from O16 to O5.", "unstable_mode_per_cm": "523i", "that_mode_mostly_changes": ["O16–H27", "O5–H27"], "free_energy_at_25_C_kJ_per_mol": {"ωB97M-V": -85.3, "PBE0-D3(BJ)": -76.3, "r²SCAN-D4": -90.6, "LC-ωPBE-D3(BJ)": -82.4, "ωB97M-V in C-PCM": -116.6}, "energy_without_thermal_terms_by_ωB97M-V_kJ_per_mol": -158.7, "centre": "Hf6", "centre's_charge": 1.88, "centre's_neighbours": [{"atoms": "Hf6–O5", "group": "OH(Si), which leaves", "length_ang": 2.226, "bond_order": 0.39, "charge": -0.92, "hydrogen_bonds_accepted": 0}, {"atoms": "Hf6–F7", "group": "F", "length_ang": 1.978, "bond_order": 0.69, "charge": -0.57, "hydrogen_bonds_accepted": 0, "angle_from_the_leaving_atom": 89}, {"atoms": "Hf6–F8", "group": "F", "length_ang": 1.974, "bond_order": 0.72, "charge": -0.56, "hydrogen_bonds_accepted": 0, "angle_from_the_leaving_atom": 175}, {"atoms": "Hf6–F9", "group": "F", "length_ang": 1.999, "bond_order": 0.66, "charge": -0.55, "hydrogen_bonds_accepted": 1, "angle_from_the_leaving_atom": 84}, {"atoms": "Hf6–O12", "group": "O(P)", "length_ang": 2.109, "bond_order": 0.55, "charge": -0.96, "hydrogen_bonds_accepted": 0, "angle_from_the_leaving_atom": 85}, {"atoms": "Hf6–O17", "group": "OH₂", "length_ang": 2.225, "bond_order": 0.4, "charge": -0.7, "hydrogen_bonds_accepted": 0, "angle_from_the_leaving_atom": 89}], "other_changing_bonds": [{"atoms": "O5–H27", "length_ang": 1.179, "bond_order": 0.44}, {"atoms": "O16–H27", "length_ang": 1.247, "bond_order": 0.38}]}, {"point": "intermediate 3", "what": "an intermediate with the bond whole, and a new group other than water on the metal", "molecules": "HfSiH₈PO₉F₃ + 2 H₂O", "free_energy_at_25_C_kJ_per_mol": {"ωB97M-V": -90.2, "PBE0-D3(BJ)": -79.9, "r²SCAN-D4": -92.5, "LC-ωPBE-D3(BJ)": -87.5, "ωB97M-V in C-PCM": -126.4}, "energy_without_thermal_terms_by_ωB97M-V_kJ_per_mol": -164.5, "centre": "Hf6", "centre's_charge": 1.88, "centre's_neighbours": [{"atoms": "Hf6–O5", "group": "OH(Si), which leaves", "length_ang": 2.28, "bond_order": 0.33, "charge": -0.87, "hydrogen_bonds_accepted": 0}, {"atoms": "Hf6–F7", "group": "F", "length_ang": 1.997, "bond_order": 0.65, "charge": -0.56, "hydrogen_bonds_accepted": 1, "angle_from_the_leaving_atom": 82}, {"atoms": "Hf6–F8", "group": "F", "length_ang": 1.982, "bond_order": 0.68, "charge": -0.58, "hydrogen_bonds_accepted": 0, "angle_from_the_leaving_atom": 87}, {"atoms": "Hf6–F9", "group": "F", "length_ang": 1.967, "bond_order": 0.73, "charge": -0.55, "hydrogen_bonds_accepted": 0, "angle_from_the_leaving_atom": 176}, {"atoms": "Hf6–O12", "group": "O(P)", "length_ang": 2.085, "bond_order": 0.58, "charge": -0.95, "hydrogen_bonds_accepted": 0, "angle_from_the_leaving_atom": 85}, {"atoms": "Hf6–O17", "group": "OH₂", "length_ang": 2.183, "bond_order": 0.44, "charge": -0.7, "hydrogen_bonds_accepted": 0, "angle_from_the_leaving_atom": 87}]}, {"point": "saddle 4", "what": "Between the two ends of its descents, Hf6–O5 breaks.", "unstable_mode_per_cm": "71i", "that_mode_mostly_changes": ["O5–Hf6"], "free_energy_at_25_C_kJ_per_mol": {"ωB97M-V": -65.9, "PBE0-D3(BJ)": -46.7, "r²SCAN-D4": -62.8, "LC-ωPBE-D3(BJ)": -56.5, "ωB97M-V in C-PCM": -101.2}, "energy_without_thermal_terms_by_ωB97M-V_kJ_per_mol": -151.0, "centre": "Hf6", "centre's_charge": 1.88, "centre's_neighbours": [{"atoms": "Hf6–O5", "group": "OH(Si), which leaves", "length_ang": 2.892, "bond_order": 0.11, "charge": -0.87, "hydrogen_bonds_accepted": 0}, {"atoms": "Hf6–F7", "group": "F", "length_ang": 2.003, "bond_order": 0.63, "charge": -0.56, "hydrogen_bonds_accepted": 1, "angle_from_the_leaving_atom": 66}, {"atoms": "Hf6–F8", "group": "F", "length_ang": 1.973, "bond_order": 0.71, "charge": -0.56, "hydrogen_bonds_accepted": 0, "angle_from_the_leaving_atom": 65}, {"atoms": "Hf6–F9", "group": "F", "length_ang": 1.987, "bond_order": 0.68, "charge": -0.58, "hydrogen_bonds_accepted": 0, "angle_from_the_leaving_atom": 128}, {"atoms": "Hf6–O12", "group": "O(P)", "length_ang": 2.084, "bond_order": 0.57, "charge": -0.95, "hydrogen_bonds_accepted": 0, "angle_from_the_leaving_atom": 70}, {"atoms": "Hf6–O15", "group": "OH₂", "length_ang": 2.299, "bond_order": 0.33, "charge": -0.71, "hydrogen_bonds_accepted": 0, "angle_from_the_leaving_atom": 131}, {"atoms": "Hf6–O16", "group": "OH₂", "length_ang": 2.247, "bond_order": 0.39, "charge": -0.7, "hydrogen_bonds_accepted": 0, "angle_from_the_leaving_atom": 133}]}, {"point": "the products' complex", "molecules": "HfH₆PO₆F₃ + SiH₄O₄ + H₂O", "free_energy_at_25_C_kJ_per_mol": {"ωB97M-V": -99.4, "PBE0-D3(BJ)": -89.3, "r²SCAN-D4": -99.8, "LC-ωPBE-D3(BJ)": -95.8, "ωB97M-V in C-PCM": -133.2}, "energy_without_thermal_terms_by_ωB97M-V_kJ_per_mol": -174.7, "centre": "Hf6", "centre's_charge": 1.89, "centre's_neighbours": [{"atoms": "Hf6–O5", "group": "OH(Si), which leaves", "length_ang": 6.538, "bond_order": 0, "charge": -0.91, "hydrogen_bonds_accepted": 0}, {"atoms": "Hf6–F7", "group": "F", "length_ang": 1.998, "bond_order": 0.65, "charge": -0.54, "hydrogen_bonds_accepted": 1}, {"atoms": "Hf6–F8", "group": "F", "length_ang": 1.97, "bond_order": 0.72, "charge": -0.56, "hydrogen_bonds_accepted": 0}, {"atoms": "Hf6–F9", "group": "F", "length_ang": 1.978, "bond_order": 0.69, "charge": -0.57, "hydrogen_bonds_accepted": 0}, {"atoms": "Hf6–O14", "group": "O(P)", "length_ang": 2.088, "bond_order": 0.58, "charge": -0.95, "hydrogen_bonds_accepted": 0}, {"atoms": "Hf6–O15", "group": "OH₂", "length_ang": 2.252, "bond_order": 0.36, "charge": -0.71, "hydrogen_bonds_accepted": 0}, {"atoms": "Hf6–O16", "group": "OH₂", "length_ang": 2.21, "bond_order": 0.41, "charge": -0.7, "hydrogen_bonds_accepted": 0}]}], "barrier": {"at_25_C_kJ_per_mol": {"ωB97M-V": 35.8, "PBE0-D3(BJ)": 46.1, "r²SCAN-D4": 40.3, "LC-ωPBE-D3(BJ)": 42.0, "ωB97M-V in C-PCM": 48.1}, "range_over_the_methods_kJ_per_mol": 12.3, "that_range_as_percent_of_ωB97M-V's_barrier": 34, "by_ωB97M-V_it_runs": "from intermediate 2 to saddle 4", "its_parts_by_ωB97M-V_kJ_per_mol": {"energy_in_a_vacuum": 4.7, "the_continuum": 19.2, "zero_point_energy": 7.1, "thermal_enthalpy": -3.2, "minus_T_times_entropy": 8.0}, "the_same_rise_by_the_structures'_B3LYP-D4_kJ_per_mol": 49.3}, "rates": [{"celsius": 25, "barrier_by_ωB97M-V_kJ_per_mol": 35.8, "log10_of_the_rate_per_second_with_1_mol_per_L_of_etchant": {"ωB97M-V": 6.5, "PBE0-D3(BJ)": 4.7, "r²SCAN-D4": 5.7, "LC-ωPBE-D3(BJ)": 5.4, "ωB97M-V in C-PCM": 4.4}}, {"celsius": 80, "barrier_by_ωB97M-V_kJ_per_mol": 36.8, "log10_of_the_rate_per_second_with_1_mol_per_L_of_etchant": {"ωB97M-V": 7.4, "PBE0-D3(BJ)": 5.9, "r²SCAN-D4": 6.8, "LC-ωPBE-D3(BJ)": 6.5, "ωB97M-V in C-PCM": 5.6}}, {"celsius": 160, "barrier_by_ωB97M-V_kJ_per_mol": 38.3, "log10_of_the_rate_per_second_with_1_mol_per_L_of_etchant": {"ωB97M-V": 8.3, "PBE0-D3(BJ)": 7.1, "r²SCAN-D4": 7.8, "LC-ωPBE-D3(BJ)": 7.6, "ωB97M-V in C-PCM": 6.9}}], "another_path": {"mechanism": "binding first: the metal takes a new group, beside its waters or in place of one, and the bond breaks afterwards", "points": ["the reactants' complex", {"point": "saddle 5", "what": "Between the two ends of its descents, Hf6–O12 forms.", "unstable_mode_per_cm": "112i", "that_mode_mostly_changes": ["Hf6–O12"], "free_energy_at_25_C_kJ_per_mol": {"ωB97M-V": -48.9, "PBE0-D3(BJ)": -35.3, "r²SCAN-D4": -50.2, "LC-ωPBE-D3(BJ)": -43.2, "ωB97M-V in C-PCM": -93.8}, "energy_without_thermal_terms_by_ωB97M-V_kJ_per_mol": -123.8, "centre": "Hf6", "centre's_charge": 1.85, "centre's_neighbours": [{"atoms": "Hf6–O5", "group": "O(Si), which leaves", "length_ang": 2.029, "bond_order": 0.69, "charge": -0.97, "hydrogen_bonds_accepted": 0}, {"atoms": "Hf6–F7", "group": "F", "length_ang": 1.988, "bond_order": 0.69, "charge": -0.58, "hydrogen_bonds_accepted": 0, "angle_from_the_leaving_atom": 97}, {"atoms": "Hf6–F8", "group": "F", "length_ang": 1.992, "bond_order": 0.68, "charge": -0.58, "hydrogen_bonds_accepted": 0, "angle_from_the_leaving_atom": 101}, {"atoms": "Hf6–F9", "group": "F", "length_ang": 1.994, "bond_order": 0.66, "charge": -0.59, "hydrogen_bonds_accepted": 0, "angle_from_the_leaving_atom": 156}, {"atoms": "Hf6–O12", "group": "O(P)", "length_ang": 2.904, "bond_order": 0.12, "charge": -1.02, "hydrogen_bonds_accepted": 1, "angle_from_the_leaving_atom": 82}, {"atoms": "Hf6–O15", "group": "OH₂", "length_ang": 2.305, "bond_order": 0.33, "charge": -0.7, "hydrogen_bonds_accepted": 0, "angle_from_the_leaving_atom": 85}, {"atoms": "Hf6–O16", "group": "OH₂", "length_ang": 2.319, "bond_order": 0.31, "charge": -0.71, "hydrogen_bonds_accepted": 0, "angle_from_the_leaving_atom": 86}], "other_imaginary_modes_counted_as_real_per_cm": ["23i"]}, "intermediate 2", "saddle 3", "intermediate 3", "saddle 4", "the products' complex"], "barrier_at_25_C_kJ_per_mol": {"ωB97M-V": 35.8, "PBE0-D3(BJ)": 46.1, "r²SCAN-D4": 40.3, "LC-ωPBE-D3(BJ)": 42.0, "ωB97M-V in C-PCM": 48.1}}, "net_reaction": {"about": "That bond's reaction with the neutral reagent, between separate molecules in the continuum with no explicit water, each at 1 mol/L but for water, which is pure. Against eight measured equilibria, ωB97M-V's net reactions are 28 kJ/mol (109%) too favourable for the four in which HF replaces a borate's OH, and 6 (47%) off on average for the rest.", "smiles": "O=P(O)(O)O + O[Si](O)(O)[O][Hf]([F])([F])[F] >> O=P(O)(O)[O][Hf]([F])([F])[F] + O[Si](O)(O)O", "free_energy_at_25_C_kJ_per_mol": {"ωB97M-V": -3.8, "PBE0-D3(BJ)": -3.8, "r²SCAN-D4": -3.0, "LC-ωPBE-D3(BJ)": -5.4, "CCSD(T)": -3.4, "ωB97M-V in C-PCM": 8.6}, "energy_without_thermal_terms_by_ωB97M-V_kJ_per_mol": -2.8}, "starts_in_the_search": 10741, "series": ["MF₃–OSi(OH)₃, in which what changes is the element M", "HfF₃–OSi(OH)₃ with each etchant"], "structures_ang": {"the separate cluster": ["O -1.074 1.749 0.875", "Si 0.309 0.904 0.646", "O 1.384 1.910 -0.067", "O 1.001 0.408 2.047", "O -0.088 -0.357 -0.285", "Hf -0.691 -1.782 -1.468", "F -2.541 -2.209 -1.040", "F -0.577 -1.147 -3.302", "F 0.456 -3.336 -1.223", "H -1.050 2.538 1.436", "H 2.301 1.616 -0.176", "H 0.572 -0.295 2.557"], "the reactants' complex": ["O 2.044 -1.253 1.202", "Si 1.539 -0.769 -0.310", "O 0.669 -2.028 -0.875", "O 2.816 -0.520 -1.313", "O 0.737 0.611 -0.207", "Hf -0.714 2.016 -0.261", "F -2.330 3.022 -0.868", "F 0.367 3.600 0.223", "F -1.275 1.778 1.672", "O -2.132 -2.875 3.124", "P -1.300 -1.816 2.308", "O -1.714 -0.439 2.931", "O 0.142 -2.198 2.772", "O -1.484 -1.861 0.828", "O -2.075 0.254 -0.649", "O -0.158 2.150 -2.396", "O 2.179 1.369 -3.256", "H 2.583 -0.634 1.722", "H -0.163 -2.188 -0.375", "H 3.414 -1.251 -1.533", "H 2.511 0.705 -2.609", "H -1.526 0.391 2.404", "H 0.898 -1.852 2.203", "H -1.924 -0.565 -0.097", "H -3.034 0.398 -0.694", "H 0.750 1.866 -2.745", "H -0.539 2.794 -3.013", "H 2.820 2.095 -3.227", "H -3.100 -2.799 3.039"], "saddle 1": ["O 1.792 -1.450 -1.074", "Si 2.332 -0.042 -0.413", "O 3.788 0.431 -0.994", "O 2.609 -0.340 1.188", "O 1.162 1.011 -0.707", "Hf -0.766 1.434 -1.192", "F -2.716 1.048 -1.302", "F -0.477 1.900 -3.099", "F -1.099 1.979 0.751", "O 0.891 -1.440 2.906", "P -0.575 -0.922 2.632", "O -0.798 -1.034 1.084", "O -1.540 -1.641 3.487", "O -0.525 0.637 2.876", "O -0.733 -0.708 -1.841", "O -0.739 3.670 -1.207", "O -2.458 -2.344 -0.443", "H 2.279 -2.281 -0.970", "H 3.833 0.820 -1.881", "H 3.216 0.243 1.671", "H 1.577 -1.049 2.292", "H -1.490 -1.638 0.689", "H -0.752 1.192 2.076", "H 0.124 -1.167 -1.664", "H -1.439 -1.302 -1.488", "H -0.725 4.218 -2.009", "H -0.971 4.235 -0.452", "H -3.407 -2.151 -0.372", "H -2.391 -3.308 -0.541"], "intermediate 1": ["O 3.388 2.261 0.853", "Si 2.020 1.683 0.171", "O 2.441 1.239 -1.357", "O 0.839 2.845 0.162", "O 1.351 0.425 0.885", "Hf 0.334 -1.095 1.743", "F -0.493 -0.057 3.204", "F 1.846 -1.825 2.762", "F -0.815 -2.725 2.063", "O -1.525 0.911 -1.656", "P -2.165 0.850 -0.229", "O -1.561 -0.462 0.468", "O -1.609 2.047 0.610", "O -3.639 0.834 -0.253", "O 0.787 -2.183 -0.167", "O 0.577 -0.513 -2.224", "O -2.692 -2.668 0.084", "H 3.343 2.688 1.722", "H 2.937 1.846 -1.928", "H 0.981 3.705 -0.263", "H 1.343 0.102 -2.106", "H -2.105 -1.337 0.253", "H -0.675 2.371 0.418", "H 0.725 -1.635 -1.002", "H 0.352 -3.031 -0.348", "H 0.607 -0.832 -3.140", "H -0.710 0.341 -1.861", "H -2.244 -3.103 0.837", "H -3.639 -2.680 0.300"], "saddle 2": ["O 2.695 2.517 1.025", "Si 1.628 1.695 0.096", "O 2.093 1.727 -1.490", "O 0.184 2.473 0.303", "O 1.403 0.165 0.473", "Hf 0.685 -1.639 1.050", "F 0.293 -1.184 2.962", "F 2.438 -2.418 1.509", "F -0.268 -3.397 1.141", "O -1.770 -0.628 -1.817", "P -2.335 -0.150 -0.435", "O -1.425 -0.787 0.690", "O -2.149 1.411 -0.332", "O -3.761 -0.514 -0.301", "O 0.917 -2.230 -1.081", "O 0.650 -0.194 -2.748", "O -2.347 -0.803 2.924", "H 3.639 2.306 0.960", "H 2.296 2.576 -1.913", "H 0.139 3.438 0.223", "H -0.860 -0.337 -2.125", "H -1.953 -0.766 1.774", "H -1.243 1.775 -0.101", "H 0.906 -1.520 -1.784", "H 0.434 -2.996 -1.430", "H 1.212 0.563 -2.449", "H 0.738 -0.258 -3.711", "H -2.737 0.055 3.169", "H -1.502 -0.880 3.418"], "intermediate 2": ["O -0.193 -2.984 3.071", "Si -0.390 -1.873 1.885", "O -0.315 -2.767 0.488", "O -1.877 -1.154 2.003", "O 0.687 -0.700 1.852", "Hf 1.805 0.670 0.821", "F 2.689 1.498 2.394", "F 3.311 -0.556 0.425", "F 2.516 2.064 -0.485", "O -1.566 0.535 -1.905", "P -0.256 -0.308 -1.987", "O 0.357 -0.040 -3.383", "O -0.613 -1.830 -1.971", "O 0.682 0.023 -0.865", "O 0.121 2.127 1.187", "O -2.244 1.081 0.529", "O 2.086 1.817 -3.186", "H -0.287 -2.715 3.997", "H -0.577 -3.700 0.528", "H -2.661 -1.721 2.075", "H -1.899 0.736 -0.963", "H 1.049 0.736 -3.370", "H -0.530 -2.244 -1.055", "H 0.210 3.052 0.907", "H -0.804 1.833 0.952", "H -3.083 1.538 0.699", "H -2.236 0.264 1.092", "H 1.775 2.675 -3.515", "H 2.243 1.945 -2.221"], "saddle 3": ["O 0.365 2.794 -0.340", "Si 1.313 1.999 0.756", "O 2.889 2.144 0.373", "O 1.195 2.591 2.264", "O 0.758 0.457 0.682", "Hf -0.880 -0.627 1.730", "F 0.496 -1.670 2.695", "F -2.418 -1.454 2.650", "F -0.903 0.982 2.915", "O -3.617 0.218 -1.841", "P -2.126 0.305 -1.313", "O -2.109 0.176 0.215", "O -1.340 -0.769 -2.001", "O -1.681 1.766 -1.696", "O 1.788 -3.103 -0.399", "O 1.327 -0.610 -1.420", "O -0.697 -2.256 0.226", "H -0.908 2.146 -1.185", "H 3.166 2.082 -0.553", "H 0.441 2.244 2.781", "H -4.236 0.866 -1.461", "H -0.981 -1.958 -0.673", "H 1.907 -3.907 -0.930", "H 0.509 3.737 -0.521", "H 2.455 -3.154 0.305", "H 0.430 -0.699 -1.834", "H 1.053 -0.086 -0.322", "H 1.615 -1.530 -1.199", "H 0.190 -2.685 0.096"], "intermediate 3": ["O 1.270 3.531 0.197", "Si 1.472 2.088 0.913", "O 2.619 1.140 0.220", "O 1.899 2.301 2.464", "O 0.087 1.197 0.739", "Hf -1.421 1.054 -0.965", "F -0.173 2.364 -1.810", "F -2.449 2.461 -0.022", "F -2.626 0.945 -2.516", "O 2.171 -0.945 -1.397", "P 0.768 -1.663 -1.345", "O -0.327 -0.617 -1.565", "O 0.579 -2.511 -0.128", "O 0.811 -2.630 -2.601", "O -2.063 -2.849 0.480", "O 0.223 -0.938 2.085", "O -2.539 -0.324 0.305", "H 0.888 -2.190 -3.466", "H 3.551 1.410 0.216", "H 1.422 2.938 3.018", "H 2.312 -0.172 -0.781", "H -1.107 -2.874 0.228", "H -3.106 -0.048 1.042", "H 0.820 3.503 -0.670", "H -2.524 -3.371 -0.196", "H -0.617 -1.188 2.502", "H 0.072 0.326 1.316", "H 0.372 -1.605 1.369", "H -2.385 -1.331 0.369"], "saddle 4": ["O -0.216 3.190 1.064", "Si -0.216 2.965 -0.560", "O -1.478 2.001 -0.970", "O -0.292 4.451 -1.214", "O 1.096 2.092 -0.991", "Hf 1.091 -0.794 -1.191", "F -0.243 0.098 -2.390", "F 2.888 0.020 -1.112", "F 1.684 -1.912 -2.723", "O -0.959 -1.423 2.534", "P -0.780 -0.192 1.721", "O 0.327 -0.217 0.659", "O -0.462 1.024 2.687", "O -2.140 0.152 0.973", "O -0.641 -2.302 -1.126", "O 1.996 -2.426 0.060", "O -0.102 -3.570 1.184", "H 1.995 2.411 -0.821", "H -2.044 0.846 0.272", "H -1.262 1.320 -1.647", "H -0.626 3.982 1.445", "H -0.455 -2.884 1.811", "H -0.390 4.561 -2.172", "H -0.626 -2.908 -0.340", "H -1.527 -1.904 -1.143", "H 1.348 -2.984 0.578", "H 2.621 -3.034 -0.368", "H -0.259 -4.442 1.575", "H -0.328 1.881 2.203"], "the products' complex": ["O 0.202 -2.894 1.275", "Si -0.654 -3.419 0.000", "O -2.157 -2.819 -0.153", "O 0.265 -3.025 -1.326", "O -0.905 -5.025 0.143", "Hf -1.657 1.438 -0.491", "F -2.512 -0.292 -1.008", "F -2.028 2.303 -2.223", "F -3.218 2.154 0.490", "O 1.269 -0.434 1.017", "P 1.525 0.094 -0.372", "O 2.731 1.093 -0.453", "O 2.012 -1.034 -1.353", "O 0.268 0.770 -0.948", "O -1.171 0.470 1.483", "O -0.598 3.232 0.245", "O 2.056 3.504 0.391", "H 0.628 -1.999 1.230", "H -2.282 -1.892 -0.452", "H -0.107 -3.166 -2.211", "H 2.361 3.706 1.292", "H 2.528 2.019 -0.121", "H 1.399 -1.827 -1.382", "H -0.241 0.101 1.509", "H -1.329 0.944 2.314", "H -1.029 4.013 0.627", "H 0.391 3.357 0.299", "H 2.400 4.223 -0.166", "H -0.149 -5.596 0.344"], "saddle 5": ["O 0.385 0.531 -2.727", "Si -0.967 0.656 -1.792", "O -1.459 -0.912 -1.571", "O -2.045 1.497 -2.692", "O -0.713 1.267 -0.347", "Hf -0.554 1.972 1.549", "F -2.167 3.133 1.519", "F 0.401 3.692 1.245", "F -0.267 1.859 3.519", "O -0.358 -2.496 0.179", "P 0.583 -1.829 1.235", "O -0.051 -0.829 2.132", "O 1.805 -1.200 0.487", "O 1.098 -3.037 2.111", "O 1.671 1.397 1.377", "O -2.270 0.499 2.062", "O 2.097 -1.485 -1.984", "H 0.800 1.336 -3.071", "H -1.739 -1.428 -2.344", "H 1.568 -3.743 1.632", "H -0.799 -1.882 -0.493", "H 3.013 -1.312 -2.254", "H -2.853 1.823 -2.267", "H 2.216 2.043 0.901", "H 1.871 0.513 0.991", "H -2.966 0.403 1.392", "H -1.798 -0.363 2.112", "H 1.559 -0.747 -2.361", "H 1.940 -1.361 -0.543"]}, "run_times": ["search by a learned potential (OrbMol-v2) plus a model of solvation (29 atoms): 790 s on 32 vCPUs (Intel Xeon).", "convergence of saddles, with the descents to their ends, by B3LYP-D4 in C-PCM water, in PySCF, 10 runs (29 atoms): 470 to 1,712 s each on 16 vCPUs (AMD EPYC, Intel Xeon).", "relaxation of the lowest candidates by B3LYP-D4 in C-PCM water, in PySCF, 6 runs (29 atoms): 603 to 1,066 s each on 16 vCPUs (AMD EPYC, Intel Xeon).", "search by a learned potential (OrbMol-v2) plus a model of solvation, 7 runs (11 to 29 atoms): 69 to 2,433 s each on 16 vCPUs (AMD EPYC, Intel Xeon).", "vibrations by B3LYP-D4 in C-PCM water, in PySCF, 11 runs (29 atoms): 964 to 1,352 s each on 32 vCPUs (AMD EPYC, Intel Xeon).", "def2-TZVPD single points in PySCF, in four functionals in SMD water, and in ωB97M-V also in C-PCM and a vacuum, 14 runs (29 atoms): 1,019 to 1,784 s each on 8 vCPUs (AMD EPYC, Intel Xeon).", "relaxation of the lowest candidates by B3LYP-D4 in C-PCM water, in PySCF (12 atoms): 825 s on 8 vCPUs (AMD EPYC).", "vibrations by B3LYP-D4 in C-PCM water, in PySCF, 4 runs (11 to 17 atoms): 98 to 213 s each on 16 vCPUs (AMD EPYC).", "relaxation of the lowest candidates by B3LYP-D4 in C-PCM water, in PySCF, 5 runs (8 to 17 atoms): 57 to 770 s each on 4 vCPUs (AMD EPYC, Intel Xeon).", "def2-TZVPD single points in PySCF, in four functionals in SMD water, and in ωB97M-V also in C-PCM and a vacuum, 6 runs (8 to 17 atoms): 118 to 401 s each on 4 vCPUs (AMD EPYC, Intel Xeon).", "search by a learned potential (OrbMol-v2) plus a model of solvation, 2 runs (8 to 9 atoms): 161 to 208 s each on 4 vCPUs (AMD EPYC).", "vibrations by B3LYP-D4 in C-PCM water, in PySCF, 2 runs (8 to 9 atoms): 62 to 79 s each on 4 vCPUs (AMD EPYC)."]}